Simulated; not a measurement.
{"formula": "PbCrSbO6", "space_group": "P-31c", "property": "orbital make-up of the electronic states", "method": {"name": "r²SCAN+U (U = 1 eV on Cr), with Löwdin's projections of the states", "program": "our DFT code", "known_error": "In our tests on eleven compounds of Cr to Ni, VASP's U, which acts on other orbitals than our DFT code's, gave the d states 1 to 9 points more of the valence edge, in one made the lowest empty state another band's, and moved the d states' centre up by up to 0.4 eV and the anion's p down by up to 0.6 in the five where those were compared, while another choice of orbitals often changes a share by 10 to 60% of itself."}, "notes": ["Our DFT code projects the states on free atoms' orbitals, made orthogonal by Löwdin's method, and our own script averages over energy, so counts and shares are approximate.", "A shell's centre is the mean energy of the middle 80% of its filled states, over all its element's atoms, and its marks are the means around their 10% and 90% points. Its count includes its share of the bonds, so a formally empty shell has one too.", "What a shell has below the lowest energy that is counted, as in the 2s bands of N, O and F, is left out, so its count can be short.", "Energies are from the valence-band top, and states are counted down to −12 eV, or −17 for Pb 6s and Sb 5s. A shell may have gaps between its marks, so its centre is a mean and needn't be a level. Weight in a distant band can pull a mark far out, and the centre too.", "The U lowers the filled states of the shell that it acts on and raises the empty ones, so these figures depend on its size.", "The shares of the highest filled and the lowest empty state are means over any states that are degenerate with them. Those within 0.3 eV can differ, since a flatter band nearby can outweigh that state.", "The rest of the states lies in shells that aren't named, such as most elements' outer s, or in no orbital, as between the atoms. Most metals' empty p shells aren't projected on, so their neighbours' counts and shares take in part of that weight.", "These states are calculated without spin–orbit coupling, which would split Pb 6p and Sb 5p.", "The remaining notes are on the crystal's structure and ground state.", "In our tests on oxides, the gap in r²SCAN with a U missed measured ones by 0.5 eV on average, and was about as often too wide as too narrow.", "r²SCAN+U can choose the wrong magnetic order, or give one to a crystal that really has none."], "caution": "The crystal's structure or ground state is in some doubt; see the notes after the results.", "structure": {"cell": {"a": 5.164, "c": 9.184}, "sites": [["Pb", "2b", 0, 0, 0], ["Cr", "2c", "1/3", "2/3", 0.25], ["Sb", "2d", "2/3", "1/3", 0.25], ["O", "12i", 0.0011, 0.3558, 0.1339]], "relaxed_in": "r²SCAN+U (U = 1 eV on Cr)", "starting_structure": "a calculated one from the Alexandria database"}, "values": {"filled_shells": {"Pb 6s": {"electrons_per_atom": 1.0, "centre_eV": -7.98, "lower_mark_eV": -9.4, "upper_mark_eV": -4.1}, "Pb 6p": {"electrons_per_atom": 0.9, "centre_eV": -4.69, "lower_mark_eV": -6.7, "upper_mark_eV": -2.6}, "Cr 3d": {"electrons_per_atom": 4.0, "centre_eV": -2.12, "lower_mark_eV": -5.2, "upper_mark_eV": -0.2}, "Sb 5s": {"electrons_per_atom": 0.7, "centre_eV": -8.56, "lower_mark_eV": -10.1, "upper_mark_eV": -5.4}, "Sb 5p": {"electrons_per_atom": 1.0, "centre_eV": -5.3, "lower_mark_eV": -6.6, "upper_mark_eV": -3.3}, "O 2p": {"electrons_per_atom": 5.0, "centre_eV": -3.28, "lower_mark_eV": -6.4, "upper_mark_eV": -1.3}}, "shares_within_0.3_eV_of_the_valence_band_top_percent": {"Cr 3d": 53, "O 2p": 42, "Sb 5p": 1, "Pb 6p": 1, "Sb 5s": 1, "the rest": 2}, "shares_within_0.3_eV_of_the_conduction_band_bottom_percent": {"O 2p": 38, "Pb 6s": 30, "Sb 5s": 7, "Cr 3d": 2, "the rest": 23}, "shares_of_the_highest_filled_state_percent": {"Cr 3d": 52, "O 2p": 45, "Pb 6s": 1, "the rest": 2}, "shares_of_the_lowest_empty_state_percent": {"O 2p": 35, "Pb 6s": 32, "Sb 5s": 7, "Cr 3d": 1, "the rest": 26}}, "ground_state": {"method": "r²SCAN+U", "program": "our DFT code", "energy_above_hull_meV_per_atom": 79, "magnetic_order": "antiferromagnetic"}, "notes_on_the_results": {"notes": ["The remaining notes are on the crystal's structure and ground state.", "The electrons with a U may settle in several states, and this is the lowest that a search found in this cell.", "The ground state's band edges weren't searched for again with spin–orbit coupling, so its gap with that may be too wide."]}, "run_times": {"this_property": ["Our DFT code, r²SCAN+U single point with density of states (36 atoms, 96 k-points, 462-point k-mesh for the density of states, spin-polarised): 5.7 min on 16 vCPUs (Intel Xeon)."]}}